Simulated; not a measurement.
{"what": "The passage of one Li atom through monolayer 1H-MoS₂ with one S vacancy in the upper face.", "series": ["Metals through monolayer 1H-MoS₂ with one S vacancy in the upper face (the metal changes)", "Li through monolayer 1H-MoS₂ with one S vacancy in the upper face, under biaxial tension (the strain changes)", "Li through openings in monolayer 1H-MoS₂ (the opening changes)", "Li through sheets with one chalcogen vacancy in the upper face (the sheet changes)"], "method": "Plane-wave PAW DFT in our DFT code, with a smooth cutoff about 450 eV, Gaussian smearing of 0.01 eV, a dipole correction and a search for lower electronic states at each minimum and top. Structures, and every value that names no other method, are from r²SCAN+rVV10 on Γ alone, at its own lattice constant. The values of HSE06+rVV10, rev-vdW-DF2, RPBE are single points at those structures, and not their own minima or saddles. HSE06's rVV10 has our DFT code's own fitted damping. RPBE has no dispersion. Each value under energies includes the change that r²SCAN+rVV10 gave on a Γ-centred 3×3 k-mesh. The periodic cell is neutral, with one guest, and the sheet free-standing, with no substrate, metal film or field. Energies are static, with no zero-point or thermal terms, and with collinear spin and no spin–orbit coupling.", "search": "The learned potential PET-MAD-S 1.6 proposed the structures: it dropped the atom on up to ten spots of each face (or of one, where they're alike) and put it at 16 random places in the sheet, all within 2.4 Å of the defect's middle, and relaxed 13 ways through, of which 1 had its minima relaxed in DFT. The minima and tops given here were then relaxed in r²SCAN+rVV10, with every atom free and the cell fixed, the tops by a climbing elastic band. The atom was also dropped into the widest channel in r²SCAN+rVV10 itself. The path is the lowest over all those hops, which may be joined through copies by symmetry. Hops that looked far lower than the highest weren't climbed. No path was tried on which the atom stays behind in place of one of the sheet's, so a lower route may exist.", "lab_check": "The barriers are unchecked, as we found no measured one for a metal's passage through a known opening. Against related measurements, mostly on supported sheets or bulk crystals, r²SCAN+rVV10 missed two of our marks. Taking a top under the free atom's energy plus 0.3 eV as passable, it gave 4 of 5 reported outcomes (3 of them inferred with DFT's help), but not the only one that was blocked, Au at bilayer silica. For K on graphene it gave a binding 46% (0.46 eV) stronger, and a height just over 7% lower, than those on graphite, against marks of 25% and 7%. It met our marks on 6 bond lengths in graphene's holes (1.2% off on average; 4 are EXAFS fits of N-doped carbon powders) and on adatoms' sites and magnetism (5 of 6 right, but not Co's site).", "known_errors": "The search can miss a lower path or minimum. A second one, with other random starts and twice the effort, moved 5 of 58 random cases' barriers by over 0.1 eV: one down by 0.4 eV (53%), and four up by 8 to 14%. Another learned potential led DFT to a barrier over 0.1 eV lower in 2 of 27 (by 4 to 5%), and to such a deeper minimum in 1 of 28 (by 7% of its binding). Cells about twice as large moved 10 barriers by 0.05 eV on average (1.5% of their mean, but 45% of the smallest), and their binding energies by up to 7%, though the cases that depend most on the k-mesh weren't among them. In 4 cases VASP, on the same structures, differed by up to 0.02 eV in the barrier (at most 8%) and up to 0.13 eV in the binding energy (29% of that one).", "definitions": "A minimum counts if the guest has pulled none of the sheet's atoms from its place and lies within 3.2 Å of the defect's axis, or else only where no other was found. A landing is the lowest such one that an atom dropped from that side relaxed into, which can lie within the sheet, or at which the proposed paths stopped at over 2.1 Å from the middle on that side, if the way from there has the same top. A barrier is the path's top over that landing, so it leaves out the energy to get away again afterwards. The binding energy is the free atom's and the empty sheet's, less that of the deepest minimum that counts, which needn't lie on the path. A height is over the sheet's middle plane, as that lies about the atom. The solid metal is bcc Li.", "empty_sheet": {"cell": "Mo27S53", "unstrained_lattice_constant_A": 3.172, "faces_are_alike": false, "widest_straight_channel_radius_to_the_nuclei_A": 1.76, "cell_moment_muB": {"r²SCAN+rVV10": 0.0, "HSE06+rVV10": 0.0, "rev-vdW-DF2": 0.0, "RPBE": 0.0}, "highest_filled_and_lowest_empty_level_from_the_upper_vacuum_eV": {"r²SCAN+rVV10": [-6.08, -4.83], "HSE06+rVV10": [-6.37, -4.65]}, "about": "This is the lowest form that was found from starts near the plain cut. One whose atoms have hopped to other sites could be lower.", "largest_move_as_the_opening_relaxed_A": 0.1}, "free_atom_moment_muB": {"r²SCAN+rVV10": 1.0, "HSE06+rVV10": 1.0, "rev-vdW-DF2": 1.0, "RPBE": 1.0}, "outcome": "In r²SCAN+rVV10 the cell's moment is 1 μB at the upper landing and 3 at the top, so the barrier assumes that the spin changes freely on the way.", "energies": {"barrier_from_above_eV": {"r²SCAN+rVV10": 4.92, "HSE06+rVV10": 4.69, "rev-vdW-DF2": 5.05, "RPBE": 5.06}, "barrier_from_below_eV": {"r²SCAN+rVV10": 4.85, "HSE06+rVV10": 4.62, "rev-vdW-DF2": 4.95, "RPBE": 4.93}, "binding_energy_eV": {"r²SCAN+rVV10": 2.76, "HSE06+rVV10": 2.89, "rev-vdW-DF2": 2.54, "RPBE": 2.3}, "top_over_the_free_atom_eV": {"r²SCAN+rVV10": 2.16, "HSE06+rVV10": 1.8, "rev-vdW-DF2": 2.51, "RPBE": 2.76}, "deepest_minimum_over_the_solid_metal_eV": {"r²SCAN+rVV10": -1.14}, "top_over_the_solid_metal_eV": {"r²SCAN+rVV10": 3.78}, "deepest_minimum_over_an_adatom_on_the_perfect_sheet_eV": {"r²SCAN+rVV10": -0.85, "HSE06+rVV10": -0.97, "rev-vdW-DF2": -0.81, "RPBE": -0.89}, "top_over_an_adatom_on_the_perfect_sheet_eV": {"r²SCAN+rVV10": 4.07, "HSE06+rVV10": 3.72, "rev-vdW-DF2": 4.24, "RPBE": 4.16}}, "agreement": {"barrier_from_above": "The 4 functionals span 0.37 eV (8% of r²SCAN+rVV10's value), and agree on the sign.", "binding_energy": "The 4 functionals span 0.59 eV (21% of r²SCAN+rVV10's value), and agree on the sign.", "top_over_the_free_atom": "The 4 functionals span 0.96 eV (44% of r²SCAN+rVV10's value), and agree on the sign."}, "rates": {"about": "log₁₀ of the passages a second of an atom at the upper landing, by Arrhenius's law with an assumed, and not calculated, attempt frequency of 10¹³ per second. It leaves out getting away on the far side, and the atom's leaving by easier ways.", "at_100_C": {"r²SCAN+rVV10": -53.4, "HSE06+rVV10": -50.3, "rev-vdW-DF2": -55.2, "RPBE": -55.3, "spread_in_decades": 5.0}, "at_400_C": {"r²SCAN+rVV10": -23.8, "HSE06+rVV10": -22.1, "rev-vdW-DF2": -24.8, "RPBE": -24.9, "spread_in_decades": 2.8}}, "landing_from_above": {"height_A": 2.42, "nearest_neighbours_A": {"S": [2.61, 2.62], "Mo": [2.94, 2.94]}, "guest_hirshfeld_moment_muB": 0.01, "guest_bader_charge_e": 0.91, "largest_move_of_a_sheet_atom_A": 0.08, "cell_moment_muB": {"r²SCAN+rVV10": 1.0, "HSE06+rVV10": 1.0, "rev-vdW-DF2": 1.0, "RPBE": 1.0}, "highest_filled_and_lowest_empty_level_from_the_upper_vacuum_eV": {"r²SCAN+rVV10": [-5.08, -4.49], "HSE06+rVV10": [-5.49, -4.31]}}, "landing_from_below": {"height_A": -3.03, "nearest_neighbours_A": {"S": [2.37, 2.39, 2.4], "Mo": [2.99]}, "guest_hirshfeld_moment_muB": 0.0, "guest_bader_charge_e": 0.91, "largest_move_of_a_sheet_atom_A": 0.08, "cell_moment_muB": {"r²SCAN+rVV10": 1.0, "HSE06+rVV10": 1.0, "rev-vdW-DF2": 1.0, "RPBE": 1.0}, "highest_filled_and_lowest_empty_level_from_the_upper_vacuum_eV": {"r²SCAN+rVV10": [-5.3, -4.7], "HSE06+rVV10": [-5.78, -4.49]}}, "top_of_the_path": {"height_A": 0.01, "nearest_neighbours_A": {"Mo": [2.17, 2.17, 2.18], "S": [2.31, 2.31, 2.31, 2.39, 2.39]}, "guest_hirshfeld_moment_muB": 0.08, "guest_bader_charge_e": 0.79, "largest_move_of_a_sheet_atom_A": 0.39, "cell_moment_muB": {"r²SCAN+rVV10": 3.0, "HSE06+rVV10": 3.0, "rev-vdW-DF2": 3.0, "RPBE": 3.0}, "highest_filled_and_lowest_empty_level_from_the_upper_vacuum_eV": {"r²SCAN+rVV10": [-5.96, -5.04], "HSE06+rVV10": [-6.25, -4.89]}, "energy_of_bending_the_sheet_alone_eV": 2.75}, "path": {"about": "From above to below, in r²SCAN+rVV10, without the finer mesh. Energies count from the landing from above, and the images' include the smearing's entropy.", "steps": [{"minimum_eV": 0.0, "height_A": 2.42, "nearest_neighbours_A": {"S": [2.61, 2.62], "Mo": [2.94, 2.94]}}, {"hop": "climbed", "top_eV": 4.89, "images_height_A": [2.42, 2.31, 1.35, 0.01, -1.02, -2.03, -2.81, -3.22, -3.03], "images_eV": [0.0, 0.04, 1.93, 4.91, 3.8, 1.3, 0.31, 0.29, 0.07], "images_cell_moment_muB": [1.0, 1.0, 1.0, 1.0, 1.0, 1.0, 1.0, 1.0, 1.0]}, {"minimum_eV": 0.07, "height_A": -3.03, "nearest_neighbours_A": {"S": [2.37, 2.39, 2.4], "Mo": [2.99]}}], "crosses_this_far_from_the_axis_A": 1.8}, "structures": {"about": "Cartesian positions in Å, from r²SCAN+rVV10, of the guest and of 24 of the sheet's atoms about its way.", "cell": [[14.276, 8.242, 0.0], [-14.276, 8.242, 0.0], [0.0, 0.0, 17.0]], "empty": ["Mo 3.14 -1.81 -0.03", "Mo 1.53 0.89 -0.08", "S 3.08 0.00 1.52", "S 3.16 0.02 -1.60", "Mo 4.74 0.92 0.00", "Mo -1.53 0.89 -0.08", "S 0.00 0.00 -1.65", "Mo -3.16 3.65 0.00", "S -1.54 2.67 1.52", "S -1.60 2.73 -1.60", "Mo 0.00 3.63 -0.03", "S 1.54 2.66 1.52", "S 1.60 2.73 -1.60", "S 0.00 5.45 1.55", "S 0.00 5.50 -1.55", "Mo 3.16 3.65 0.00", "Mo -3.14 -1.81 -0.03", "S -1.54 -2.66 1.52", "S -1.56 -2.75 -1.60", "Mo 0.00 -1.77 -0.08", "S 1.54 -2.66 1.52", "S 1.56 -2.75 -1.60", "S -3.08 0.00 1.52", "S -3.16 0.02 -1.60"], "landing_from_above": ["Li 0.00 0.70 2.33", "Mo 3.16 -1.82 -0.04", "Mo 1.60 0.87 -0.13", "S 3.10 -0.01 1.51", "S 3.21 -0.01 -1.63", "Mo 4.75 0.91 -0.01", "Mo -1.60 0.87 -0.13", "S 0.00 0.01 -1.66", "Mo -3.17 3.65 0.00", "S -1.55 2.65 1.51", "S -1.60 2.77 -1.61", "Mo 0.00 3.64 -0.03", "S 1.55 2.64 1.51", "S 1.59 2.77 -1.60", "S 0.00 5.46 1.56", "S 0.00 5.50 -1.54", "Mo 3.17 3.65 0.00", "Mo -3.16 -1.82 -0.04", "S -1.55 -2.65 1.53", "S -1.56 -2.74 -1.58", "Mo 0.00 -1.74 -0.06", "S 1.55 -2.65 1.53", "S 1.56 -2.74 -1.58", "S -3.10 -0.01 1.51", "S -3.21 -0.01 -1.63"], "landing_from_below": ["Li 1.60 0.93 -3.12", "Mo 3.16 -1.83 -0.04", "Mo 1.60 0.87 -0.13", "S 3.10 -0.01 1.51", "S 3.23 -0.02 -1.63", "Mo 4.76 0.92 -0.02", "Mo -1.60 0.88 -0.12", "S -0.02 0.00 -1.65", "Mo -3.17 3.65 -0.01", "S -1.56 2.65 1.50", "S -1.61 2.76 -1.61", "Mo -0.02 3.64 -0.03", "S 1.55 2.65 1.49", "S 1.59 2.79 -1.61", "S 0.00 5.45 1.56", "S -0.01 5.51 -1.54", "Mo 3.17 3.65 -0.01", "Mo -3.15 -1.82 -0.03", "S -1.54 -2.65 1.53", "S -1.57 -2.76 -1.59", "Mo 0.00 -1.77 -0.08", "S 1.55 -2.65 1.52", "S 1.57 -2.76 -1.59", "S -3.09 -0.01 1.52", "S -3.21 0.00 -1.62"], "top_of_the_path": ["Li 0.00 1.79 -0.04", "Mo 3.21 -1.86 -0.03", "Mo 1.89 0.72 -0.13", "S 3.26 -0.08 1.57", "S 3.35 -0.08 -1.70", "Mo 4.81 0.88 -0.01", "Mo -1.89 0.72 -0.13", "S 0.00 0.04 -1.54", "Mo -3.18 3.66 0.00", "S -1.54 2.63 1.46", "S -1.58 2.76 -1.55", "Mo 0.00 3.97 -0.02", "S 1.54 2.63 1.46", "S 1.58 2.76 -1.55", "S 0.00 5.63 1.64", "S 0.00 5.67 -1.62", "Mo 3.18 3.66 0.00", "Mo -3.21 -1.86 -0.03", "S -1.57 -2.66 1.53", "S -1.58 -2.75 -1.58", "Mo 0.00 -1.79 -0.05", "S 1.57 -2.66 1.53", "S 1.58 -2.75 -1.58", "S -3.26 -0.08 1.57", "S -3.35 -0.08 -1.70"]}, "run_times": ["relaxation with r²SCAN+rVV10 in our DFT code (3 atoms): 6 s on 8 vCPUs (AMD EPYC).", "starting structures, relaxed by the learned potential PET-MAD-S 1.6 (80 atoms): 50 s on 4 vCPUs (AMD EPYC).", "r²SCAN+rVV10 relaxations in our DFT code, with searches for lower electronic states, 22 runs (80 to 81 atoms): 90 to 315 s each on 16 vCPUs (AMD EPYC, Intel Xeon).", "a search for resting places and paths, by the learned potential PET-MAD-S 1.6 (81 atoms): 1,306 s on 8 vCPUs (AMD EPYC).", "r²SCAN+rVV10 climbing elastic band in our DFT code, with a search for lower electronic states at its top (81 atoms): 1,381 s on 16 vCPUs (AMD EPYC).", "single points in our DFT code, with searches for lower electronic states, by r²SCAN+rVV10, rev-vdW-DF2, RPBE, 5 runs (1 to 81 atoms): 48 to 1,838 s each on 16 vCPUs (AMD EPYC, Intel Xeon).", "HSE06+rVV10 single point in our DFT code, started from r²SCAN+rVV10's, with searches for lower electronic states, 5 runs (1 to 81 atoms): 12 to 40 s each on one H200.", "single points in our DFT code, with searches for lower electronic states, by r²SCAN+rVV10 (80 atoms): 202 s on 16 vCPUs (AMD EPYC).", "r²SCAN+rVV10 relaxation of the solid metal in our DFT code (1 atoms): 15 s on 8 vCPUs (AMD EPYC)."]}